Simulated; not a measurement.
{"formula": "InPO4", "space_group": "I4_1/amd", "property": "effective masses", "method": {"name": "r²SCAN without spin–orbit coupling or phonons, as the bare bands' conductivity masses, averaged over each edge's carriers at 300 K", "program": "The DFT code and BoltzTraP2 26.3.1", "known_error": "We have no test on bands as narrow as its holes', whose masses depend strongly on the functional, and whose real carriers often hop as small polarons, while in our tests the electrons' masses of 12 semiconductors were 8% off HSE06's."}, "notes": ["A carrier's mass is the harmonic mean over directions.", "The distance to the next band is the least at one k-point, among the states within 0.1 eV of the edge.", "The remaining notes are on the crystal's structure and ground state.", "The gap in r²SCAN is typically 20 to 30% too narrow, by our tests."], "values": {"electron_mass_mₑ": 0.37, "electron_masses_by_direction_mₑ": {"in the ab plane": 0.39, "along c": 0.34}, "electron_density_of_states_mass_mₑ": 0.37, "effective_density_of_conduction_states_at_300_K_per_cm3": 5.6e+18, "conduction_bottom_at": "Γ", "distance_to_the_next_conduction_band_eV": 1.67, "hole_mass_mₑ": 3.5, "hole_masses_by_direction_mₑ": {"in the ab plane": 2.7, "along c": 7.8}, "hole_density_of_states_mass_mₑ": 5.1, "effective_density_of_valence_states_at_300_K_per_cm3": 2.9e+20, "valence_top_at": "Γ", "distance_to_the_next_valence_band_eV": 0.05}, "structure": {"origin_choice": 2, "cell": {"a": 6.688, "c": 5.903}, "sites": [["In", "4a", 0, 0.75, 0.125], ["P", "4b", 0, 0.25, 0.375], ["O", "16h", 0, 0.072, 0.2087]], "relaxed_in": "r²SCAN", "starting_structure": "a calculated one from the Open Quantum Materials Database"}, "ground_state": {"method": "r²SCAN", "program": "dft", "energy_above_hull_meV_per_atom": 38, "magnetic_order": "none"}, "notes_on_the_results": {"notes": ["The remaining notes are on the crystal's structure and ground state.", "The crystal lies 38 meV per atom above another structure of this formula, a measured one (COD 2310636) in space group Cmcm."]}, "run_times": {"this_property": ["r²SCAN single point with band energies, 4 runs (12 atoms, 4×4×4 k-mesh): from 6 s (bands at 1 k-point) to 12 s (bands at 46 k-points) on 4 vCPUs (Intel Xeon), summing to 40 s.", "r²SCAN single point with band energies, 3 runs (12 atoms, 4×4×4 k-mesh): from 8 s (bands at 320 k-points) to 10 s (bands at 195 k-points) on 16 vCPUs (Intel Xeon), summing to 27 s.", "BoltzTraP2, band interpolation and Boltzmann transport (12 atoms, 4 bands, 298 irreducible k-points): 15 s on 4 vCPUs (AMD EPYC).", "Together these used 11 vCPU-minutes."]}}